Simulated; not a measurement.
{"formula": "Ca3GeO", "space_group": "Pnma", "property": "spin–orbit splittings at the band edges", "method": {"name": "r²SCAN with spin–orbit coupling", "program": "dft", "known_error": "In our tests on 11 semiconductors with no atom heavier than tellurium, r²SCAN's split-off energies were typically 5% under the measured ones (in Carrier and Wei, arXiv:cond-mat/0403409), while its gaps are usually too narrow, and its spin splittings have had only one test against measurement (Sakano et al., arXiv:1205.3005)."}, "notes": ["The bands, and so the gap, were made self-consistent with spin–orbit coupling, with no atom moved.", "The crystal has an inversion, which with time reversal keeps every level twofold, so no band's spins are split."], "caution": "The crystal's structure or ground state is in some doubt; see the notes after the results.", "values": {"r²SCAN_gap_without_the_coupling_eV": 0.43, "r²SCAN_gap_with_the_coupling_eV": 0.38, "valence_top_at": "Γ", "conduction_bottom_at": "Γ", "valence_split_off_energy_eV": 0.15, "valence_spin_splitting_meV": 0, "valence_spin_splitting_coefficient_α_eV_Å": 0, "conduction_spin_splitting_meV": 0, "conduction_spin_splitting_coefficient_α_eV_Å": 0}, "measured": ["Measured on Ca3GeO (Imma): band gap 0.8 eV (powder, diffuse reflectance).", "Measured on Ca3GeO (Imma): optical gap 0.8 eV (from a Tauc plot for a direct gap, at room temperature, by diffuse reflectance, on a pressed powder)."], "structure": {"cell": {"a": 6.649, "b": 9.413, "c": 6.669}, "sites": [["Ca", "4c", 0.002, 0.25, 0.0383], ["Ca", "8d", 0.2351, 0.0195, 0.7351], ["Ge", "4c", 0.4933, 0.25, 0.9989], ["O", "4a", 0, 0, 0]], "relaxed_in": "r²SCAN", "starting_structure": "a calculated one from the Alexandria database"}, "ground_state": {"method": "r²SCAN", "program": "dft", "energy_above_hull_meV_per_atom": 0, "magnetic_order": "none"}, "notes_on_the_results": {"notes": ["Without the coupling, the valence edge at Γ has three levels within 34 meV. With it, the second pair of levels there lies 19 meV lower than the first, and the third 162 meV lower. That fits one threefold level which the crystal field has split, with a split-off energy of 150 meV, though the levels' orbitals weren't examined.", "Without the coupling, the conduction edge isn't a threefold level that lies clear of the other bands, so it gets no split-off energy.", "The remaining notes are on the crystal's structure and ground state.", "In r²SCAN, a gap as narrow as this crystal's is often half the real one, or less."]}, "run_times": {"this_property": ["r²SCAN+SOC single point with band energies (20 atoms, 36 k-points, with a search for the band edges over many further k-points): 20 s on 16 vCPUs (AMD EPYC)."]}}